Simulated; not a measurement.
{"formula": "RbNa2BN2", "space_group": "I4/mmm", "property": "spin–orbit splittings at the band edges", "method": {"name": "r²SCAN with spin–orbit coupling", "program": "dft", "known_error": "In our tests on 11 semiconductors with no atom heavier than tellurium, r²SCAN's split-off energies were typically 5% under the measured ones (in Carrier and Wei, arXiv:cond-mat/0403409), while its gaps are usually too narrow, and its spin splittings have had only one test against measurement (Sakano et al., arXiv:1205.3005)."}, "notes": ["The bands, and so the gap, were made self-consistent with spin–orbit coupling, with no atom moved.", "The crystal has an inversion, which with time reversal keeps every level twofold, so no band's spins are split.", "Coordinates of k are in the reciprocal axes of the conventional cell.", "The remaining notes are on the crystal's structure and ground state.", "The gap in r²SCAN is typically 20 to 30% too narrow, by our tests."], "structure": {"cell": {"a": 4.344, "c": 10.003}, "sites": [["Rb", "2a", 0, 0, 0], ["Na", "4d", 0, 0.5, 0.25], ["B", "2b", 0, 0, 0.5], ["N", "4e", 0, 0, 0.3655]], "relaxed_in": "r²SCAN", "starting_structure": "a calculated one, made by putting other elements into a structure from the Materials Project or the Crystallography Open Database and relaxing it with the learned potential PET-OMat"}, "values": {"r²SCAN_gap_without_the_coupling_eV": 2.58, "r²SCAN_gap_with_the_coupling_eV": 2.58, "valence_top_at": "zone-boundary point k = (0, 0, 1)", "conduction_bottom_at": "Γ", "valence_spin_splitting_meV": 0, "valence_spin_splitting_coefficient_α_eV_Å": 0, "conduction_spin_splitting_meV": 0, "conduction_spin_splitting_coefficient_α_eV_Å": 0}, "ground_state": {"method": "r²SCAN", "program": "dft", "energy_above_hull_meV_per_atom": 0, "magnetic_order": "none"}, "notes_on_the_results": {"notes": ["Without the coupling, neither edge is a threefold level that lies clear of the other bands, so no split-off energy is given."]}, "run_times": {"this_property": ["r²SCAN+SOC single point with band energies (6 atoms, 128 k-points, with a search for the band edges over many further k-points): 3 s on 16 vCPUs (AMD EPYC)."]}}